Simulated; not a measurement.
{"formula": "LiMo2O4", "space_group": "C2/c", "property": "refractive index and optical absorption", "method": {"name": "r²SCAN+U by independent particles, moved to HSE06's gap, without excitons, local fields, phonons or spin–orbit coupling", "program": "our DFT code", "known_error": "We have no test on magnets, and in our tests on 54 other crystals with direct gaps over 1.2 eV, it missed the refractive index measured below the gap by 3% on average."}, "notes": ["Those differ slightly, which adds to the error of any difference between the runs, and can by itself fail a check.", "In a magnet one shift for all transitions is crude, and those within an ion's own shell, which colour many such crystals, are missing. Its magnetic order, with its orbitals, has less symmetry than the given structure, and so adds to any difference between polarisations. Domains, or warmth, would average that part out.", "The onsets share the error of HSE06's gap. In our one test on a magnet of a 4d or 5d metal HSE06's gap was about 2 eV wider than the measured one, and in 44 magnetic insulators of 3d metals it missed by 0.7 eV on average.", "The remaining notes are on the crystal's structure and ground state.", "In r²SCAN+U, our DFT code puts Mo₂O₃, of which our lists have no measured sample, 0.2 eV per Mo below a mixture of Mo and MoO₂, with the metal at its fitted energy. VASP, whose U acts on other orbitals, puts it 0.1 eV above. So the energy of a reaction in which trivalent Mo changes its valence is unsure by a few tenths of an eV per Mo, which can bear on the energy above the hull.", "The gap in r²SCAN+U may be too narrow, but a U on Mo or W can also open a gap in a crystal that is really a metal.", "r²SCAN+U can choose the wrong magnetic order, or give one to a crystal that really has none."], "caution": "Some of these results are doubtful; see the notes after them.", "values": {"refractive_index_at_long_wavelengths": 2.3, "electronic_permittivity": 5.29, "refractive_index_at_589_nm": 2.2, "refractive_index_at_589_nm_by_polarisation": {"along b": 2.02, "nearly perpendicular to the ab plane": 2.09, "at 7° from a": 2.52}, "birefringence_at_long_wavelengths": 0.14, "birefringence_at_589_nm": 0.496, "abbe_number": null, "onset_of_direct_absorption_at_1_per_μm_eV": 1.55, "onset_above_band_gap_eV": 0.08, "onset_of_direct_absorption_at_10_per_μm_eV": 1.97, "direct_absorption_at_589_nm_per_μm": 7.4, "efficiency_of_an_ideal_solar_cell_0.5_μm_thick_by_direct_absorption_percent": 28.8}, "structure": {"cell": {"a": 8.701, "b": 8.674, "c": 6.09, "beta": 133.53}, "sites": [["Li", "4e", 0, 0.381, 0.25], ["Mo", "4a", 0, 0, 0], ["Mo", "4c", 0.25, 0.25, 0], ["O", "8f", -0.0062, 0.2458, 0.5221], ["O", "8f", 0.2354, 0.0169, 0.9814]], "relaxed_in": "r²SCAN+U (U = 2.7 eV on Mo)", "starting_structure": "a calculated one from the Materials Project"}, "ground_state": {"method": "r²SCAN+U", "program": "our DFT code", "energy_above_hull_meV_per_atom": 33, "magnetic_order": "antiferromagnetic"}, "notes_on_the_results": {"notes": ["Every transition is moved up by 0.01 eV, which makes the least direct gap 1.54 eV, as in HSE06. The band gap in HSE06 is 1.47 eV, and without phonons nothing is absorbed between the two.", "The transition across r²SCAN+U's least direct gap is weak: its Kane energy 2|p|²/m is 0.04 eV, as a mean over polarisations. No transition at that point up to 3.0 eV higher has a mean Kane energy of 1 eV.", "Some polarisation reaches 1 per μm at 1.54 eV, and at 1.69 eV all of them do, a spread of 0.14 eV. The first polarisation lies along b and the last along c, 90° apart.", "Up to 9 eV, the mean ε₂, smoothed by 0.1 eV, has peaks of 2.0 at 2.0 eV, 3.0 at 5.3 eV and 8.2 at 7.7 eV.", "Light of 589 nm lies above the direct gap, so the index there is the real part of a complex one, which we haven't tested and which can change fast with the wavelength. The mean index doesn't rise from 656 nm to 486, where it is 2.42 and 2.09, so it has no Abbe number.", "Sunlight (AM1.5G) offers 30.0 mA/cm² above the band gap of 1.47 eV, of which a film 500 nm thick on a mirror, with no reflection at its front, absorbs 26.7 by direct transitions. With only the radiative loss of a perfect absorber with that gap, a film's efficiency would be 28.8%.", "HSE06 can hold up moments and open a false gap in a compound of a 4d or 5d metal that is really a metal, as many ruthenates and molybdates are.", "The remaining notes are on the crystal's structure and ground state.", "The crystal's structure is within 0.1 Å of space group Imma.", "Another structure of this formula, one built by analogy with a form of LiCr₂O₄, in space group Pnma, lies 19 meV per atom below the crystal.", "In its magnetic order, a distortion shifts atoms by up to 0.05 Å, which is averaged out in the structure that is given.", "A U works against bonds between atoms of Mo or W, and favours moments in their place. In this crystal, atoms of Mo or W have moments, and their polyhedra share edges or faces. Not all such neighbours really bond. But if these do, their moments, their couplings and the gap may be false, and a form with shorter bonds may be more stable. An oxide may also seem much more stable than it is: of 36 with such moments, the U lowered the energy above the hull in 28, and by over 100 meV per atom in 11."]}, "run_times": {"this_property": ["Our DFT code, HSE06 single point with band energies (28 atoms, 24 k-points, bands at 6 k-points, spin-polarised): 1.9 min on 16 vCPUs (AMD EPYC).", "Our DFT code, PBEsol+U single point, 2 runs (28 atoms, 8 k-points, spin-polarised): 10 to 13 s each on 4 vCPUs.", "Our DFT code, PBEsol+U search for the lowest filling of the orbitals (28 atoms, 8 k-points, spin-polarised, light settings): 2.5 min on 4 vCPUs (Intel Xeon Platinum 8488C).", "Our DFT code, HSE06 single point with band energies (28 atoms, 24 k-points, bands at 6 k-points, spin-polarised): 4.2 min on 16 vCPUs (AMD EPYC).", "Our DFT code, r²SCAN+U single point with independent-particle optics (28 atoms, 108 k-points, 226 bands, k·p interpolation between the k-points, spin-polarised): 4.2 min on 16 vCPUs (Intel Xeon).", "Our DFT code, r²SCAN+U single point with independent-particle optics (28 atoms, 108 k-points, 1 k-point for the optics, 79 empty bands, spin-polarised): 9.4 min on 4 vCPUs (Intel Xeon 6975P-C).", "Together these used 3.6 vCPU-hours."]}}